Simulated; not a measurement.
{"reaction": "Te(tBu)2 → TeH(tBu) + Me2C=CH2", "what": "β-Hydride elimination from tBu in bis(tert-butyl)tellurium, in the gas", "ligands": {"tBu": "tert-butyl"}, "about": "Each species is calculated as one uncharged molecule in vacuum, in its lowest form found, whatever its form in a real solid, liquid or vapour. Molecules are chosen to fill series, and some have never been made.", "series": ["β-Hydride elimination from tBu in M(tBu)2, in the gas", "β-Hydride elimination from X in TeX2, in the gas"], "method": {"program": "The DFT code, in Gaussian basis sets, with all electrons and scalar relativity (X2C).", "structures": "Shapes, conformers and spins were searched with the learned potential OrbMol-v2. The lowest few of each spin were then relaxed in PBE0-D3(BJ), which also gave the harmonic vibrations. That used x2c-TZVPPall on C and H, and the energies' basis on other atoms.", "energies": "Single points on those structures, each with a search for lower electronic states, in x2c-TZVPPall (quadruple zeta from K on) with added diffuse functions, and with no counterpoise correction. Open shells are unrestricted, and so is a singlet where that lowers it. Each species has the spin that is lowest in ωB97M-V, which is the main method. ωB97M(2) is a double hybrid.", "CCSD(T)": "On restricted Hartree–Fock orbitals, in x2c-TZVPPall, plus MP2's change on going to x2c-QZVPPall with added diffuse functions. Hf to Hg instead have cc-pwCVTZ-PP and cc-pwCVQZ-PP, with core potentials. The valence is correlated, with any shells just under it, and the rest is frozen. It isn't extrapolated to a complete basis.", "thermal_terms": "An ideal gas at 1 bar, of rigid rotors with PBE0-D3(BJ)'s unscaled harmonic vibrations. The entropy of modes under about 100 cm⁻¹ is damped by Grimme's formula. Only one conformer counts, so entropies and free energies of floppy molecules are rough. All the methods share these terms, and the spin–orbit shift.", "charges_and_bond_orders": "Intrinsic charges and spin populations come from the DFT code's own form of intrinsic atomic orbitals, and bond orders are Wiberg–Mayer indices in similar orbitals.", "spin_orbit_coupling": "Its shift is that of self-consistent two-component PBE0, in a triple-zeta basis with spin–orbit core potentials on heavy atoms. A light degenerate radical has its first-order lowering instead, and a free F, Cl or Br atom has its hydride's shift plus that lowering (an atom's from the DFT code's built-in PBE atom)."}, "check_against_measurements": "This kind of step is unchecked, as the check had no such case. On 16 measured enthalpies of reductive elimination (of H2, CH4, SiH4 or a halogen, mostly from groups 13 and 14), ωB97M-V is off by a mean of 11 kJ/mol (3.7%), and passes the marks that were set beforehand.", "check_of_the_search": "Of 139 random reactions that were searched again, with 2.5 times the effort and other random starts, 0 of 263 species and 2 of 32 saddles came out over 4 kJ/mol lower. The largest fall in a barrier was 41 kJ/mol (13%). The reaction enthalpies moved by a mean of 0.1 kJ/mol (0.04%). That leaves out 1 whose repeat hadn't ended.", "products_less_reactants": {"enthalpy_at_298_K_kJ_per_mol": {"ωB97M-V": 71.8, "PBE0-D3(BJ)": 80.1, "r²SCAN-D4": 71.5, "ωB97M(2)": 77.5, "CCSD(T)": 77.1}, "agreement": "The 5 values agree on its sign. They span 9 kJ/mol, or 12% of ωB97M-V's.", "its_parts_kJ_per_mol": {"ωB97M-V electronic energy": 88.5, "spin–orbit shift": 0.3, "PBE0-D3(BJ) zero-point energy": -18.8, "heating to 298 K": 1.9}, "PBE0-D3(BJ)_entropy_at_298_K_J_per_mol_K": 191, "ωB97M-V_Gibbs_energy_at_1_bar_kJ_per_mol": {"298 K": 15, "500 K": -25, "700 K": -65}, "D3(BJ)_dispersion's_part_of_PBE0's_value_kJ_per_mol": 21.6}, "barrier": {"path": "One step, in the reactant's spin, in which a hydrogen moves from the ligand's β carbon to the centre, through a four-membered ring. No other mechanism was searched, and one may be faster.", "no_result": "The learned potential OrbMol-v2 found a saddle point, but neither PBE0-D3(BJ) nor ωB97M-V gave one from it that joins these reactants and products. That doesn't show that there is none."}, "species": [{"species": "Te(tBu)2", "name": "bis(tert-butyl)tellurium", "formula": "C8H18Te", "spin": "singlet", "starts_relaxed": {"by the learned potential": 32, "by DFT, until clearly higher": 1}, "in_PBE0-D3(BJ)": {"bonds_to_the_centre": [{"ligand": "tBu", "count": 2, "distances_Å": {"Te–C": 2.193}, "bond_order": 0.91, "relaxed_force_constant_N_per_m": 172, "ligand's_intrinsic_charge_e": -0.08}], "angles_degrees": {"C–Te–C": [105]}, "centre's_charge_e": {"intrinsic": 0.17, "Bader": 0.31}, "dipole_moment_D": 1.53, "highest_filled_level_eV": -5.56, "orbital_gap_eV": 5.3, "zero_point_energy_kJ_per_mol": 637.7, "entropy_at_298_K_J_per_mol_K": 459, "strongest_harmonic_infrared_bands_[cm⁻¹,km/mol]": [[1171, 118], [1393, 53], [3023, 251], [3099, 71], [3108, 39]], "atoms_Å": "Te 0.000 0.000 0.000; C -2.424 0.048 1.897; C -1.501 1.042 1.213; C -2.281 1.851 0.188; C -0.855 1.969 2.226; H -1.896 -0.575 2.618; H -2.905 -0.611 1.173; H -3.208 0.592 2.438; H -2.724 1.214 -0.581; H -1.651 2.595 -0.303; H -3.100 2.378 0.691; H -0.170 2.671 1.749; H -0.308 1.421 2.993; H -1.636 2.548 2.734; C 0.814 -1.447 2.610; C 1.478 -0.756 1.434; C 2.391 0.364 1.905; C 2.274 -1.764 0.617; H 0.136 -2.236 2.283; H 1.586 -1.902 3.243; H 0.255 -0.749 3.234; H 3.165 -0.051 2.562; H 2.885 0.853 1.065; H 1.852 1.125 2.468; H 1.651 -2.596 0.286; H 2.730 -1.303 -0.262; H 3.084 -2.169 1.234"}}, {"species": "TeH(tBu)", "name": "(tert-butyl)hydridotellurium", "formula": "C4H10Te", "spin": "singlet", "starts_relaxed": {"by the learned potential": 24, "by DFT, until clearly higher": 1}, "in_PBE0-D3(BJ)": {"bonds_to_the_centre": [{"ligand": "H", "count": 1, "distances_Å": {"Te–H": 1.66}, "bond_order": 0.99, "relaxed_force_constant_N_per_m": 270, "ligand's_intrinsic_charge_e": -0.03}, {"ligand": "tBu", "count": 1, "distances_Å": {"Te–C": 2.189}, "bond_order": 0.92, "relaxed_force_constant_N_per_m": 172, "ligand's_intrinsic_charge_e": -0.06}], "angles_degrees": {"C–Te–H": [94]}, "centre's_charge_e": {"intrinsic": 0.09, "Bader": 0.35}, "dipole_moment_D": 1.63, "highest_filled_level_eV": -6.0, "orbital_gap_eV": 5.25, "zero_point_energy_kJ_per_mol": 335.6, "entropy_at_298_K_J_per_mol_K": 361, "strongest_harmonic_infrared_bands_[cm⁻¹,km/mol]": [[1179, 72], [2142, 49], [3022, 67], [3031, 47], [3104, 49]], "atoms_Å": "Te 0.000 0.000 0.000; H -0.914 0.708 1.191; C 0.304 2.934 -0.775; C -0.271 1.670 -1.389; C -1.749 1.840 -1.693; C 0.495 1.284 -2.644; H 1.364 2.822 -0.544; H 0.193 3.763 -1.483; H -0.217 3.208 0.144; H -2.176 0.937 -2.130; H -2.319 2.087 -0.796; H -1.878 2.661 -2.409; H 0.399 2.087 -3.383; H 1.559 1.145 -2.443; H 0.104 0.370 -3.094"}}, {"species": "Me2C=CH2", "name": "isobutene", "formula": "C4H8", "smiles": "C=C(C)C", "spin": "singlet"}], "run_times": ["search over shapes, conformers and spins, with the learned potential OrbMol-v2, 3 runs (12 to 27 atoms): 18 to 121 s each on 4 vCPUs (AMD EPYC, Intel Xeon).", "PBE0-D3(BJ) relaxations and vibrations, in the DFT code (27 atoms): 201 s on 16 vCPUs (AMD EPYC).", "single points in four functionals, with PBE0's charges and bond orders, in the DFT code (27 atoms): 140 s on 16 vCPUs (AMD EPYC).", "PBE0-D3(BJ) relaxations and vibrations, in the DFT code (15 atoms): 111 s on 8 vCPUs (AMD EPYC).", "single points in four functionals, with PBE0's charges and bond orders, in the DFT code (15 atoms): 85 s on 8 vCPUs (AMD EPYC).", "PBE0-D3(BJ) relaxations and vibrations, in the DFT code (12 atoms): 16 s on 4 vCPUs (AMD EPYC).", "single points in four functionals, with PBE0's charges and bond orders, in the DFT code (12 atoms): 53 s on 4 vCPUs (AMD EPYC).", "PBE0 single points without and with spin–orbit coupling, in the DFT code (27 atoms): 26 s on 8 vCPUs (AMD EPYC).", "CCSD(T) in a triple-zeta basis, and MP2 in a quadruple-zeta one, in the DFT code (27 atoms): 28 s on one H200.", "PBE0 single points without and with spin–orbit coupling, in the DFT code, 2 runs (12 to 15 atoms): 4 to 15 s each on 4 vCPUs (AMD EPYC).", "CCSD(T) in a triple-zeta basis, and MP2 in a quadruple-zeta one, in the DFT code (15 atoms): 108 s on 16 vCPUs (Intel Xeon).", "CCSD(T) in a triple-zeta basis, and MP2 in a quadruple-zeta one, in the DFT code (12 atoms): 16 s on 8 vCPUs (AMD EPYC).", "search for the saddle point, with the learned potential OrbMol-v2 (27 atoms): 441 s on 4 vCPUs (AMD EPYC).", "PBE0-D3(BJ) saddle search and vibrations, in the DFT code (27 atoms): 382 s on 16 vCPUs (AMD EPYC).", "ωB97M-V saddle search, relaxations and vibrations, in the DFT code (27 atoms): 2,971 s on 16 vCPUs (AMD EPYC)."]}